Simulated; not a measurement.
{"formula": "Ti3In", "space_group": "Pm-3m", "property": "Bader charges", "method": {"name": "r²SCAN, with Bader's analysis of the density", "program": "our DFT code", "known_error": "In our tests on over 100 crystals, our DFT code's and VASP's mean charges of an element differed by 0.01 e in the median, and by about 0.3 e at most, in perchlorates, where our DFT code's match a calculation with all the electrons."}, "notes": ["A Bader charge is not an oxidation state: in a salt it's usually smaller, and in an alloy it also counts how the atoms share the space.", "Our own script averages the atoms' charges, and gives any maximum of the density on a bond between two like atoms of a non-metal or metalloid to those atoms.", "Electrons between the atoms, as in an electride, count as an atom's unless the density has a maximum there.", "The remaining notes are on the crystal's structure and ground state.", "r²SCAN can give a metal moments that are too large, or that the real one lacks, and can choose the wrong order."], "values": {"mean_charges_e": {"Ti": 0.58, "In": -1.74}, "mean_basin_volumes_Å3": {"Ti": 15.4, "In": 28.4}}, "structure": {"cell": {"a": 4.213}, "sites": [["Ti", "3c", 0, 0.5, 0.5], ["In", "1a", 0, 0, 0]], "relaxed_in": "r²SCAN", "starting_structure": "a calculated one from the Open Quantum Materials Database"}, "ground_state": {"method": "r²SCAN", "program": "our DFT code", "energy_above_hull_meV_per_atom": 0, "magnetic_order": "ferromagnetic"}, "run_times": {"this_property": ["Our DFT code, r²SCAN single point with Bader charges (4 atoms, 3,456 k-points, spin-polarised): 33 s on 4 vCPUs (AMD EPYC)."]}}